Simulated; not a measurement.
{"material": "amorphous ZrO₂ on InAs", "family": "amorphous insulators on silicon, germanium and other cubic channels", "design": {"channel": "InAs", "host": "Zr", "guest": "Zr", "share": 0.1, "nitrogen": 0}, "what": "band alignment of amorphous ZrO₂ and InAs(001), as the mean of 10 stacks", "method": "A stack is periodic, with two abrupt interfaces on InAs(001), and has no native oxide, interlayer, hydrogen or fixed charge. Both of the channel's faces end in In. The insulator has just enough extra anions to take the electrons of the faces' cut bonds. The insulator was melted and quenched between the faces by the learned potential PET-MAD, with every mass set to 25 u, under restraints that keep the channel whole, its back bonds free of anions, the anions apart and the film unpolarised. Then r²SCAN relaxed it for up to about eight steps at one k-point, with the channel's inner planes held, and lined up the two sides by the potentials at their atoms. The insulator's edges are medians over 6 cells of the glass alone, which PET-MAD quenched and r²SCAN relaxed. They are from PBE0 with 1/ε∞ of exact exchange, in one snapshot of PET-MAD's zero-point and 300 K vibrations. The channel's edges are HSE06's at r²SCAN's lattice, with the valence edge raised as spin–orbit coupling raises r²SCAN's. The code is our DFT code, but for the channel's lattice and spin–orbit shift and the glass's ε∞, which are VASP's. The optical permittivity is from r²SCAN in VASP.", "check_against_measurements": {"summary": "This method failed its check, against internal photoemission from one group on 12 channels and photoemission from seven groups on silicon. Between channels, a change in the insulator's conduction edge over the channel's valence edge was 0.68 eV off (root mean square), where 0.5 was allowed and predicting no change gives 0.70. A change of insulator was 0.69 eV off for electrons, against 0.64, and 0.87 for holes, against 0.92. Without silica, both were about twice as far off as predicting no change. Against internal photoemission, the conduction edges of insulators other than silica lay 0.5 eV too low on silicon, on average, and 0.5 eV too high on germanium. Barriers for holes were 0.7 eV too high on average, and Al₂O₃'s and HfO₂'s on silicon 0.9 to 2.3 eV too high. Nine of the alloy channels weren't compared, SiGe among them. The channel's gap, which the barrier for electrons subtracts, is unchecked, as are the density, the permittivity and the bonds.", "properties": {}}, "caveats": ["The potential feels no long-range field, and it sets where the ions near the interface end up, and so the interface's dipole. Melting eight pairs again in r²SCAN moved their mean barriers by up to 0.7 eV, and the standard errors leave that out.", "A stack has a gap if r²SCAN gives it over 0.3 eV at its one k-point. The others are averaged in, and the mean is unsound if they are the majority.", "By our own rule, a cell is partly crystallised if its cations' strongest Bragg peak is over half a perfect crystal's. Glassy ones have 0.15 to 0.4 of it, and some lie between.", "The hybrid's gaps of these glasses can miss those of real films by about 2 eV either way. Silica's is 9.9 eV against a measured 8.9 (Afanas'ev and Stesmans, 2000)."], "percent_of_stacks_with_a_gap": 100.0, "channel_gap_ev": 0.236, "values": {"electron_barrier_ev": 2.858, "hole_barrier_ev": 2.354, "insulator_gap_ev": 5.448, "density_g_cm3": 5.262, "optical_permittivity": 4.525}, "standard_errors_of_sampling": {"electron_barrier_ev": 0.084, "hole_barrier_ev": 0.082, "insulator_gap_ev": 0.046, "density_g_cm3": 0.034, "optical_permittivity": 0.04}, "standard_deviation_between_stacks_ev": 0.244, "with_the_glass_edges_from": {"r2scan": {"electron_barrier_ev": 2.431, "hole_barrier_ev": 1.592}, "hse06": {"electron_barrier_ev": 2.792, "hole_barrier_ev": 2.304}, "dielectric_dependent_pbe0_at_rest": {"electron_barrier_ev": 3.07, "hole_barrier_ev": 2.534}}, "partly_crystallised_but_counted_with_the_rest": {"stacks": "0 of 10", "cells_of_the_glass": "0 of 6"}, "definitions": "The barrier for holes is the channel's valence edge less the insulator's, and that for electrons is the insulator's conduction edge less the channel's. By our own rule, the glass's valence edge passes over one filled level for every 20 anions, which in oxides usually puts it 0.2 to 0.7 eV under the highest, and with nitrogen can put it further. Its conduction edge passes over up to as many empty levels that are spread over fewer than ten atoms.", "run_times": ["r²SCAN and HSE06 on the channel's crystal in our DFT code (8 atoms): 52 s on 16 vCPUs (AMD EPYC).", "melt, quench and vibrations of the glass with PET-MAD, 6 runs (99 atoms): 888 to 1,535 s each on 4 vCPUs (AMD EPYC, Intel Xeon).", "r²SCAN relaxation of the glass in our DFT code, 6 runs (99 atoms): 70 to 394 s each on 16 vCPUs (AMD EPYC, Intel Xeon).", "levels of the glass in our DFT code, once with HSE06 and twice with dielectric-dependent PBE0, 6 runs (99 atoms): 195 to 486 s each on 16 vCPUs (AMD EPYC, Intel Xeon).", "melt and quench of the insulator on the channel with PET-MAD, 10 runs (250 atoms): 930 to 10,585 s each on 16 vCPUs (AMD EPYC, Intel Xeon).", "r²SCAN relaxation of the stack in our DFT code, 10 runs (250 atoms): 260 to 533 s each on 16 vCPUs (AMD EPYC, Intel Xeon)."]}